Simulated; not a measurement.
{"molecule": "CHBrI2", "what": "The cross section and rate for the ionisation of bromodiiodomethane by electrons, with its polarisability, in the gas", "formula": "CHBrI2", "about": "Each species is calculated as one molecule in vacuum, in its lowest form found. Molecules are chosen to fill series, and some have never been made.", "series": ["The ions of CBrI2X, in the gas", "The ions of CHI2X, in the gas", "The ions of CHBrX2, in the gas", "The ions of CHBrIₙ, in the gas"], "method": {"structure": "The lowest form found of the neutral, a singlet, from starts that the learned potential OrbMol-v2 proposed. It was relaxed in ωB97X-D3(BJ), in PySCF.", "cross_section": "The binary-encounter-Bethe (BEB) model of Kim and Rudd (Phys. Rev. A 50, 3954), a formula with no fitted constant, on the binding and kinetic energies of Hartree–Fock orbitals from PySCF 2.15.1. Those are in def2-TZVP. The level with the largest share (92%) of the orbital that ωB97X-D3(BJ)'s ion lacks is moved to ωB97M-V's vertical ionisation energy, as is any that lies above that, and the others keep Hartree–Fock's energies, which are often too deep. The rates depend strongly on those levels, so they're rougher than the peak. It's the total over all the ions that a collision gives, but leaves out excitation followed by autoionisation. Orbitals of like energies are listed together. Atoms beyond Ne have that basis uncontracted, and SBKJC core potentials, after Huo and Kim (Chem. Phys. Lett. 319, 576). Ionisation from those cores is left out.", "on_G₀W₀'s_levels": "The same sum, on ωB97X-D3(BJ)'s orbitals in that basis, with their binding energies from PySCF's G₀W₀ (density-fitted, by analytic continuation), and with no level moved. Each estimates a band of the photoelectron spectrum, without spin–orbit coupling, though beyond about 20 eV a real band often breaks up into satellites. Levels that DFT puts deeper than 40 eV only keep DFT's energies, and are marked so. A level's make-up is Löwdin's, in the free atoms' orbitals.", "dipole_and_polarisability": "ωB97M-V without its VV10 term, in PySCF, with all electrons in x2c-TZVPPall and diffuse functions. The polarisability is the electronic part alone, from the dipole in small static fields."}, "checks_against_measurements": ["On 13 measured peak cross sections of main-group molecules (etchants, CO2 and halides of Si, Ga, Ge and Sn), BEB on Hartree–Fock's levels is off by a mean of 1.54 Å² (20.6%), and it misses the limits that were set beforehand (20% in values, 50% in their differences, and 85% of those with the right sign). Its mean signed error is -9.8%, and its largest is 3.71 Å². Its differences between related molecules are 38% off, and 10 of the 11 that are clearly not zero have the right sign. On those 13, BEB on G₀W₀'s levels is off by 22.7%, and misses the limits too. On 7 more (alcohols, oxides of nitrogen and C2H2), which are too few to judge, the two are off by 12.5% and 20.6%, or 16.1% and 19.5% with a rough value for SiMe4.", "The rates, and the cross sections away from the peak, aren't checked.", "On 240 measured photoelectron bands up to 20 eV, of 50 small closed-shell molecules with no metal (matched in order), G₀W₀ is off by a mean of 0.24 eV (1.6%) and at most 1.0 eV, which passes the limit of 3% that was set beforehand. On 58 measured first bands of closed shells, many with heavy atoms, G₀W₀ is off by a mean of 0.15 eV (1.3%) and at most 0.5 eV, which passes the limit of 3% that was set beforehand. Radicals' aren't checked.", "On 16 measured polarisabilities (of hydrides, halides, three metallocenes and OsO4), ωB97M-V is off by a mean of 0.31 Å³ (3.6%), which passes the limit of 6% that was set beforehand, as do its trends. It had no case like this one, so this counts as unchecked."], "vertical_ionisation_energy_eV": {"ωB97M-V": 9.36, "PBE0-D3(BJ)": 9.06, "r²SCAN-D4": 8.91, "B2GP-PLYP-D3(BJ)": 9.2, "CCSD(T)": 9.32}, "Hartree–Fock_orbitals_[binding_eV,kinetic_eV,electrons]": [[9.8, 15.2, 2, "moved to the ionisation energy"], [10.4, 15.1, 4], [10.8, 15.9, 2], [11.5, 18.2, 2], [11.8, 17.9, 2], [14.5, 18.9, 2], [14.8, 21.1, 2], [16.8, 23.2, 2], [22.1, 23.2, 2], [24.7, 11.6, 2], [26.8, 16.8, 2], [30.6, 19.4, 2], [309.9, 436.3, 2]], "BEB_cross_section_Å²": {"10 eV": 0.145, "12 eV": 1.47, "15 eV": 4.29, "20 eV": 8.41, "30 eV": 13.1, "50 eV": 16.0, "70 eV": 16.0, "100 eV": 14.8, "200 eV": 10.9, "500 eV": 6.04, "1000 eV": 3.58}, "its_peak": {"eV": 58, "Å²": 16.2}, "BEB_rate_coefficient_for_Maxwellian_electrons_m³_per_s": {"kT = 2 eV": {"value": 7.2e-16, "with_the_methods'_highest_and_lowest_ionisation_energies": [7.2e-16, 8.2e-16]}, "kT = 3 eV": {"value": 5.4e-15, "with_the_methods'_highest_and_lowest_ionisation_energies": [5.4e-15, 5.8e-15]}, "kT = 5 eV": {"value": 3.1e-14, "with_the_methods'_highest_and_lowest_ionisation_energies": [3.1e-14, 3.2e-14]}, "kT = 10 eV": {"value": 1.4e-13, "with_the_methods'_highest_and_lowest_ionisation_energies": [1.4e-13, 1.4e-13]}}, "on_G₀W₀'s_levels": {"G₀W₀_levels_[binding_eV,kinetic_eV,electrons,make-up]": [[9.5, 15.6, 2, "92% I 5p"], [10.0, 15.5, 4, "86% I 5p"], [10.3, 17.0, 2, "70% I 5p, 24% Br 4p"], [11.0, 17.5, 4, "62% Br 4p, 34% I 5p"], [13.7, 19.7, 2, "39% I 5p, 34% C 2p"], [14.0, 21.7, 2, "34% C 2p, 28% Br 4p"], [15.5, 23.5, 2, "45% C 2p"], [19.8, 25.2, 2, "38% I 5s"], [21.8, 11.8, 2, "83% I 5s"], [23.3, 16.2, 2, "38% I 5s, 32% Br 4s"], [26.2, 19.3, 2, "46% Br 4s, 28% C 2s"], [283.6, 435.9, 2, "100% C 1s", "DFT's"]], "BEB_cross_section_Å²": {"10 eV": 0.12, "12 eV": 1.87, "15 eV": 4.97, "20 eV": 9.36, "30 eV": 14.5, "50 eV": 17.5, "70 eV": 17.4, "100 eV": 16.0, "200 eV": 11.7, "500 eV": 6.46, "1000 eV": 3.81}, "its_peak": {"eV": 57, "Å²": 17.6}, "BEB_rate_coefficient_for_Maxwellian_electrons_m³_per_s": {"kT = 2 eV": 8.6e-16, "kT = 3 eV": 6.2e-15, "kT = 5 eV": 3.5e-14, "kT = 10 eV": 1.5e-13}, "agreement": "Its first level, at 9.51 eV, is within 1% of ωB97M-V's vertical ionisation energy without its spin–orbit shift. Its peak is 9% above that on Hartree–Fock's levels, and its rate at kT = 3 eV is 16% above theirs."}, "in_ωB97M-V": {"dipole_moment_D": 0.7, "mean_polarisability_Å³": 15.3}, "atoms_in_ωB97X-D3(BJ)_Å": "C 0.000 0.000 0.000; H 0.793 -0.584 -0.448; Br 0.617 1.810 0.104; I -0.363 -0.810 1.914; I -1.689 -0.181 -1.252", "run_times": ["ωB97X-D3(BJ) relaxations of a neutral species, with its vibrations, and its single points in four functionals and with spin–orbit coupling, and its ions at that structure, its Hartree–Fock orbitals and its dipole in small fields, in PySCF (5 atoms): 565 s on 8 vCPUs (AMD EPYC).", "ωB97X-D3(BJ) single points of a neutral and its cation, with the neutral's Hartree–Fock orbitals and G0W0 levels, in PySCF (5 atoms): 74 s on 4 vCPUs (AMD EPYC)."]}